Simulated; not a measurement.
{"formula": "Rb3(B12H12)Br", "space_group": "R-3m", "property": "relaxed structure and formation energy", "method": {"name": "r²SCAN", "program": "dft", "known_error": "On compounds other than oxides and halides in our tests, it missed measured formation enthalpies by 0.06 eV per atom and volumes by 1.6% on average. Its competing phases and elements may have used one too. Put on one zero, their energies agreed within 0.13 meV per atom in nine of ten, but about one magnetic run in fifty ended in another state."}, "notes": ["A learned potential took the relaxation's first steps, and DFT finished it. No distortion of lower symmetry was looked for, except any that an order of spins or orbitals brings, so the crystal may be unstable against one.", "The hull is built from a list of measured and predicted phases of these elements, in the same method. Most of those were relaxed by a learned potential and then loosely by DFT, which in a few left the potential's cell as it was.", "The formation energy leaves out zero-point energy, which matters with so much hydrogen.", "A label such as B1 counts that element's sites, in the structure's order.", "Our list of phases has no other structure of this formula, so none was compared.", "The gap in r²SCAN is typically 20 to 30% too narrow, by our tests."], "values": {"formation_energy_eV_per_atom": -0.531, "energy_above_hull_meV_per_atom": 0, "cohesive_energy_eV_per_atom": 4.31, "band_gap_eV": 5.44, "gap_is_direct": false, "least_direct_gap_eV": 5.48, "density_g_per_cm3": 2.33, "volume_Å3_per_atom": 12.15, "magnetic_order": "none", "dimensions_of_bonding": 3, "is_polar": false, "nearest_neighbours_Å": {"B–H": 1.19, "Rb–H": 2.97, "H–Br": 3.32}, "neighbours": {"Rb": "10 H (4 at 2.97, 4 at 3.04 and 2 at 3.24 Å) and 2 Br at 3.50 Å (Br–Rb–Br 180°)", "B1": "1 H at 1.19 Å and 5 B (4 at 1.77 and 1 at 1.78 Å)", "B2": "1 H at 1.20 Å and 5 B (2 at 1.77 and 3 at 1.78 Å)", "H1": "1 B at 1.19 Å and 2 Rb at 2.97 Å", "H2": "1 B at 1.20 Å and 3 Rb (2 at 3.04 and 1 at 3.24 Å)", "Br": "6 H at 3.32 Å and 6 Rb at 3.50 Å"}, "shortest_distances_of_other_pairs_Å": {"Rb–B": 3.56}, "lowest_mixture_of_other_formulas": [{"formula": "Rb2B12H12", "space_group": "Fm-3", "share_of_atoms": 0.929, "formation_energy_eV_per_atom": -0.417, "structure_is_from": "the Materials Project"}, {"formula": "RbBr", "space_group": "Fm-3m", "share_of_atoms": 0.071, "formation_energy_eV_per_atom": -1.989, "structure_is_from": "the Materials Project"}], "energy_above_that_mixture_meV_per_atom": -2}, "structure": {"cell": {"a": 10.175, "c": 11.386}, "sites": [["Rb", "9d", 0.5, 0, 0.5], ["B", "18h", 0.058, 0.942, 0.3822], ["B", "18h", 0.0941, 0.9059, 0.528], ["H", "18h", 0.0991, 0.9009, 0.2988], ["H", "18h", 0.1608, 0.8392, 0.5493], ["Br", "3a", 0, 0, 0]], "relaxed_in": "r²SCAN", "before_relaxation": {"source": "a calculated one from the Materials Project", "space_group": "R-3m", "cell": {"a": 10.358, "c": 11.664}, "sites": [["Rb", "9d", 0.5, 0, 0.5], ["B", "18h", 0.0571, 0.9429, 0.3848], ["B", "18h", 0.0927, 0.9073, 0.5273], ["H", "18h", 0.0977, 0.9023, 0.3028], ["H", "18h", 0.1586, 0.8414, 0.5477], ["Br", "3a", 0, 0, 0]]}}, "notes_on_the_results": {"notes": ["The formation energy is relative to bcc Rb, α-rhombohedral B, H₂ molecules and solid Br₂.", "The relaxed crystal is itself among the listed phases, one from the Materials Project, and the Materials Project or the COD lists a sample in its space group.", "No moments survive from a start with parallel spins.", "The band gap is indirect, from the zone-boundary point k = (0.5, 0, 0.5) to Γ. The least direct gap lies at Γ. Here k is in the reciprocal axes of the conventional cell."]}, "run_times": {"relaxation_and_ground_state": ["The learned potential PET-MAD, first guess at the structure, which DFT may not use (28 atoms): 15 s on 4 vCPUs (AMD EPYC).", "r²SCAN single point (28 atoms, 32 k-points, spin-polarised): 15 s on 4 vCPUs (AMD EPYC).", "r²SCAN relaxation, 2 runs (28 atoms): 7 s (128 k-points, 2 steps) and 9 s (32 k-points, 6 steps) on 16 vCPUs (AMD EPYC).", "r²SCAN single point with band energies (28 atoms, 32 k-points, bands at 28 k-points): 8 s on 16 vCPUs (AMD EPYC).", "r²SCAN single point with band energies (28 atoms, 32 k-points, bands at 16 k-points): 12 s on 4 vCPUs (AMD EPYC).", "Together these used 9.2 vCPU-minutes."]}}